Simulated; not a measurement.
{"formula": "Pb2(SO4)F2", "space_group": "C2/c", "property": "phonon spectrum", "method": {"name": "harmonic phonons by finite displacements in r²SCAN", "program": "The DFT code for the forces and phonopy 4.13 for the interpolation, with our own scripts for the force constants and sums", "known_error": "In our tests of r²SCAN on insulators without moments, the highest optical frequency at Γ, without any longitudinal shift, was typically 1.3% from the measured one (91 crystals) and the entropy at 298 K 1.2% (62), with nine in ten within about 6 and 4%, but one soft polar mode was 30% too low."}, "notes": ["The force constants are from frozen waves at 6 distinct wavevectors, on a superlattice that is at least 8 Å across. One further wave was calculated apart, and the interpolation doesn't use it.", "The LO–TO splitting is from Born charges and ε∞ found by perturbation theory with r²SCAN.", "The optical frequencies at Γ are without the shift of the longitudinal modes.", "The sums over the modes are given whether or not the crystal survives to each temperature, and leave out anharmonicity and thermal expansion.", "An instability between the calculated wavevectors could be missed, as could a weak one to a uniform strain.", "The Debye temperature is that of a Debye spectrum with the same mean frequency, and can lie far from the usual one, which rests on the sound waves.", "The dispersion's lines are in the reciprocal axes of the conventional cell, and run from Γ up to the wave that doubles the primitive cell. A point with * is interpolated, which is least sure for the lowest branches, and can make a real mode imaginary. At ζ = 0 the longitudinal modes have their shift for that direction. On a superlattice under 10 Å across, a low mode with * can be off by half or more, as one was in our test of HfVGe. Here the interpolation may well make the lowest modes too soft.", "Wavevectors q are in the reciprocal axes of the conventional cell.", "The vibrations are calculated without spin–orbit coupling, which can shift them with such heavy atoms.", "The remaining notes are on the crystal's structure and ground state.", "The gap in r²SCAN is typically 20 to 30% too narrow, by our tests.", "With spin–orbit coupling a gap in r²SCAN is usually too narrow, so it needn't be nearer the real one than the gap without."], "caution": "Some of these results are doubtful; see the notes after them.", "values": {"has_imaginary_modes": false, "highest_frequency_cm-1": 1179, "optical_frequencies_at_gamma_cm-1": [40, 43, 46, 56, 58, 59, 83, 83, 87, 93, 99, 100, 103, 106, 115, 117, 128, 142, 148, 159, 162, 167, 176, 186, 190, 203, 207, 214, 221, 239, 239, 266, 273, 431, 446, 462, 482, 576, 578, 599, 614, 615, 621, 972, 973, 1014, 1056, 1057, 1082, 1113, 1130], "highest_longitudinal_frequency_at_gamma_cm-1": 1179, "frequencies_at_zone_boundary_cm-1": {"q = (1, 0, 0)": [24, 27, 41, 46, 49, 53, 58, 59, 73, 83, 86, 88, 91, 100, 106, 111, 115, 120, 131, 134, 141, 155, 158, 165, 167, 168, 194, 207, 208, 209, 216, 218, 239, 247, 266, 311, 431, 446, 462, 483, 576, 578, 599, 613, 616, 631, 972, 973, 1014, 1056, 1060, 1081, 1115, 1177], "q = (0, 0, 1/2)": [26, 26, 36, 36, 54, 54, 62, 62, 79, 79, 84, 84, 97, 97, 108, 108, 110, 110, 128, 128, 145, 145, 158, 158, 173, 173, 193, 193, 212, 212, 224, 224, 262, 262, 275, 275, 439, 439, 471, 471, 577, 577, 611, 611, 619, 619, 972, 972, 1056, 1056, 1081, 1081, 1126, 1126], "q = (1, 0, 1/2)": [30, 30, 37, 37, 53, 53, 59, 59, 84, 84, 90, 90, 101, 101, 105, 105, 110, 110, 133, 133, 135, 135, 158, 158, 173, 173, 190, 190, 206, 206, 223, 223, 247, 247, 282, 282, 439, 439, 475, 475, 577, 577, 609, 609, 622, 622, 972, 972, 1049, 1049, 1064, 1064, 1139, 1139], "q = (1/2, 1/2, 0)": [39, 43, 45, 51, 55, 58, 60, 69, 80, 92, 95, 96, 100, 101, 106, 111, 115, 115, 122, 124, 135, 140, 145, 149, 164, 171, 183, 187, 197, 213, 214, 219, 265, 266, 275, 303, 411, 429, 465, 466, 592, 594, 600, 610, 616, 618, 971, 974, 1038, 1039, 1074, 1110, 1126, 1126], "q = (1/2, 1/2, 1/2)": [45, 45, 48, 50, 55, 57, 68, 68, 76, 90, 96, 100, 101, 106, 109, 111, 112, 117, 122, 126, 132, 134, 153, 156, 158, 163, 183, 189, 190, 201, 217, 221, 273, 275, 283, 288, 421, 421, 465, 466, 592, 592, 606, 606, 616, 617, 972, 972, 1037, 1039, 1095, 1103, 1117, 1120]}, "dispersion_cm-1": {"(ζ, 0, 0)": {"ζ = 0": [0, 0, 0, 40, 43, 46, 56, 58, 59, 83, 83, 87, 97, 99, 100, 106, 115, 117, 128, 136, 142, 148, 162, 167, 175, 186, 190, 203, 207, 214, 221, 232, 239, 239, 266, 310, 431, 446, 462, 482, 576, 578, 599, 614, 615, 631, 972, 973, 1015, 1056, 1057, 1082, 1113, 1179], "ζ = 1/2*": [12, 18, 39, 41, 43, 47, 56, 58, 60, 85, 89, 93, 96, 100, 103, 110, 110, 119, 123, 135, 136, 155, 159, 162, 179, 182, 191, 195, 207, 214, 219, 224, 240, 245, 268, 311, 431, 446, 462, 482, 576, 577, 599, 614, 615, 631, 972, 972, 1015, 1056, 1058, 1083, 1114, 1178], "ζ = 1": [24, 27, 41, 46, 49, 53, 58, 59, 73, 83, 86, 88, 91, 100, 106, 111, 115, 120, 131, 134, 141, 155, 158, 165, 167, 168, 194, 207, 208, 209, 216, 218, 239, 247, 266, 311, 431, 446, 462, 483, 576, 578, 599, 613, 616, 631, 972, 973, 1014, 1056, 1060, 1081, 1115, 1177]}, "(0, ζ, 0)": {"ζ = 0": [0, 0, 0, 40, 45, 46, 56, 58, 59, 83, 87, 93, 99, 100, 103, 106, 108, 117, 128, 130, 142, 153, 159, 167, 176, 186, 186, 190, 207, 214, 221, 234, 239, 266, 273, 287, 431, 446, 462, 482, 578, 584, 599, 614, 615, 621, 972, 974, 1014, 1056, 1082, 1113, 1130, 1138], "ζ = 1/2*": [36, 42, 42, 54, 57, 58, 64, 68, 77, 90, 92, 99, 101, 104, 110, 113, 114, 115, 119, 122, 130, 138, 145, 159, 163, 168, 183, 187, 195, 214, 216, 218, 264, 266, 276, 303, 411, 429, 465, 466, 592, 594, 600, 610, 616, 617, 971, 974, 1038, 1039, 1073, 1112, 1125, 1126], "ζ = 1": [24, 27, 41, 46, 49, 53, 58, 59, 73, 83, 86, 88, 91, 100, 106, 111, 115, 120, 131, 134, 141, 155, 158, 165, 167, 168, 194, 207, 208, 209, 216, 218, 239, 247, 266, 311, 431, 446, 462, 483, 576, 578, 599, 613, 616, 631, 972, 973, 1014, 1056, 1060, 1081, 1115, 1177]}, "(0, 0, ζ)": {"ζ = 0": [0, 0, 0, 43, 46, 46, 56, 58, 59, 83, 87, 93, 97, 99, 100, 106, 115, 117, 128, 142, 147, 148, 162, 164, 167, 178, 190, 203, 207, 214, 221, 239, 239, 266, 267, 277, 431, 446, 462, 482, 576, 578, 608, 614, 615, 622, 972, 973, 1056, 1057, 1079, 1082, 1113, 1139], "ζ = 1/4*": [17, 18, 36, 38, 42, 53, 56, 61, 63, 82, 88, 95, 95, 99, 102, 108, 111, 114, 125, 137, 147, 148, 152, 160, 172, 184, 185, 200, 209, 214, 220, 234, 251, 267, 268, 278, 434, 444, 465, 479, 576, 577, 609, 613, 616, 621, 972, 972, 1056, 1057, 1080, 1082, 1117, 1136], "ζ = 1/2": [26, 26, 36, 36, 54, 54, 62, 62, 79, 79, 84, 84, 97, 97, 108, 108, 110, 110, 128, 128, 145, 145, 158, 158, 173, 173, 193, 193, 212, 212, 224, 224, 262, 262, 275, 275, 439, 439, 471, 471, 577, 577, 611, 611, 619, 619, 972, 972, 1056, 1056, 1081, 1081, 1126, 1126]}}, "density_of_states": {"bin_width_cm-1": 100, "percent_of_modes": [24, 29, 13, 0, 7, 4, 7, 0, 0, 4, 6, 5]}, "mean_frequency_cm-1": 347, "mean_frequency_by_element_cm-1": {"Pb": 72, "S": 664, "O": 479, "F": 200}, "debye_temperature_of_the_mean_frequency_K": 666, "widest_gap_cm-1": 339, "branch_groups": [{"branches": 36, "range_cm-1": [0, 311], "kinetic_energy_percent": {"Pb": 33, "F": 33, "O": 28}}, {"branches": 2, "range_cm-1": [411, 446], "kinetic_energy_percent": {"O": 100}}, {"branches": 2, "range_cm-1": [462, 483], "kinetic_energy_percent": {"O": 99}}, {"branches": 6, "range_cm-1": [576, 632], "kinetic_energy_percent": {"O": 78, "S": 22}}, {"branches": 2, "range_cm-1": [971, 975], "kinetic_energy_percent": {"O": 99}}, {"branches": 6, "range_cm-1": [1014, 1179], "kinetic_energy_percent": {"O": 55, "S": 45}}], "zero_point_energy_meV_per_atom": 64.6, "vibrational_free_energy_meV_per_atom": {"50 K": 64, "100 K": 60, "200 K": 42, "298 K": 17, "600 K": -97, "1000 K": -303}, "vibrational_entropy_J_per_K_mol_atoms": {"50 K": 4.6, "100 K": 11.3, "200 K": 21.3, "298 K": 28.5, "600 K": 43.2, "1000 K": 55.2}, "isochoric_heat_capacity_J_per_K_mol_atoms": {"50 K": 6.9, "100 K": 12.2, "200 K": 16.8, "298 K": 19.2, "600 K": 22.7, "1000 K": 24.0}, "isochoric_specific_heat_at_298_K_J_per_g_K": 0.315, "mean_on_site_force_constant_N_per_m": {"Pb": 86, "S": 1168, "O": 334, "F": 50}, "rms_displacement_along_one_axis_at_298_K_Å": null, "rms_displacement_along_one_axis_at_0_K_Å": null, "rms_displacement_by_axis_at_298_K_Å": null}, "structure": {"cell": {"a": 14.317, "b": 4.434, "c": 8.643, "beta": 107.91}, "sites": [["Pb", "8f", 0.155, -0.0118, 0.0765], ["S", "4e", 0, 0.5463, 0.25], ["O", "8f", -0.0054, 0.2562, 0.6077], ["O", "8f", 0.0899, 0.3609, 0.2874], ["F", "8f", 0.2471, 0.4677, 0.1209]], "relaxed_in": "r²SCAN", "starting_structure": "a measured one from the Crystallography Open Database"}, "ground_state": {"method": "r²SCAN", "program": "dft", "energy_above_hull_meV_per_atom": 0, "magnetic_order": "none"}, "notes_on_the_results": {"notes": ["No mode is imaginary at the wavevectors that were calculated. Between them the interpolation dips to 36i cm⁻¹ in a few modes, which is probably its own error. Calculated directly at q = (1/5, 1/5, 0), where it gave 32i, the lowest mode is 22 cm⁻¹. At its other dips, calculated directly, the lowest mode is 27 cm⁻¹ at q = (1, 1/5, 0).", "The zone's boundary is listed only where a wave doubles the cell. The softest mode there has 97% of its kinetic energy on Pb, and moves the atoms mostly along c. Pb moves furthest.", "The displacements are unsettled and may be far off, and the sums at 50 to 200 K are less sure than the rest, since they rest on the longest waves, which the interpolation makes too soft."]}, "run_times": {"this_property": ["r²SCAN single point, 31 runs (18 atoms): from 13 s (45 k-points) to 21 s (48 k-points) on 4 vCPUs (AMD EPYC), summing to 9.6 min.", "r²SCAN single point, 137 runs: from 7 s (36 atoms, 24 k-points) to 37 s (90 atoms, 9 k-points) on 16 vCPUs (AMD EPYC), summing to 42 min.", "r²SCAN DFPT permittivity and Born charges with their ground state (18 atoms, 36 k-points, further k-points of its own for the field's response): 12 s on 16 vCPUs (AMD EPYC).", "phonopy, phonon spectrum and thermal properties from given force constants (18 atoms): 23 s on 4 vCPUs (Intel Xeon).", "phonopy, phonon density of states from given force constants (18 atoms): 4 s on 4 vCPUs (AMD EPYC).", "phonopy, phonon dispersion from given force constants (18 atoms): 2 s on 4 vCPUs (AMD EPYC).", "Together these used 12 vCPU-hours."]}}